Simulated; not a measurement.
{"formula": "Y3ZrO6", "space_group": "R-3", "property": "surface energy and band edges", "of": {"face": "(0 1 -1 2)", "terminations": ["O (out of YO2), with Y at 0.27 Å, O at 0.49 Å, Y (out of YO) at 0.71 Å and 2 O at 1.47 Å beneath it as cut", "O (out of YO), with YO (out of YO2) at 0.89 Å and YO2 at 1.93 Å beneath it as cut"]}, "method": {"name": "r²SCAN on a slab, with HSE06 for the band edges that are marked so", "program": "dft", "known_error": "We haven't tested such a face's values against measurement."}, "notes": ["The surface stress is rough: in our test on one face of a metal, it went from 0.8 to 1.9 N/m with the mesh and the thickness.", "The cut isn't flat, but goes round some atoms.", "The cut breaks 12.8 Y–O (2.23 to 2.36 Å) and 3.2 Zr–O (2.09 to 2.25 Å) bonds per nm², for the two new faces together.", "The slab's two sides differ, so its energy and stress are their means, and any pair of numbers is in the order of the terminations.", "The slab is bare and stoichiometric. A learned potential (PET-OMat) chose its cut and starting positions, from which r²SCAN relaxed it, with its middle held. A reconstruction may have been missed."], "caution": "Some of these results are doubtful; see the notes after them.", "values": {"mean_surface_energy_J_per_m2": null, "ionisation_energy_eV": null, "electron_affinity_eV": null, "mean_tensile_surface_stress_averaged_over_directions_N_per_m": 1.0, "outer_atoms_move_out_from_slab_middle_A": [{"O": -0.13}, {"O": -0.33}]}, "structure": {"cell": {"a": 9.476, "c": 11.17}, "sites": [["Y", "18f", 0.0368, 0.256, 0.2166], ["Zr", "3a", 0, 0, 0], ["Zr", "3b", 0, 0, 0.5], ["O", "18f", 0.0289, 0.2278, 0.4151], ["O", "18f", 0.032, 0.1871, 0.8849]], "relaxed_in": "r²SCAN", "starting_structure": "a calculated one from the Alexandria database", "slab": {"atoms": 100, "thickness_A": 23.1, "surface_cell": {"a": 6.62, "b": 9.48, "gamma": 90.0}}}, "ground_state": {"method": "r²SCAN", "program": "dft", "energy_above_hull_meV_per_atom": 88, "magnetic_order": "none"}, "notes_on_the_results": {"notes": ["Relaxed in a learned potential, the crystal would itself distort in this face's cell. That may have lowered the surface energy by up to 0.13 J/m², so it isn't given as a value. The slab's free planes may have distorted too, so its other values are less sure.", "Once relaxed, the slab seems to have an electric field inside, which tilts its levels from one face to the other. So its levels are unreliable, and aren't given as values.", "The slab has no gap, because its faces have states of their own or charge passes between them. Moments or a larger reconstruction could open a gap and lower the energy.", "Another cut of this face, which the learned potential puts about as low or lower, wasn't calculated to the end or failed a check.", "The remaining notes are on the crystal's structure and ground state.", "In r²SCAN, a gap as narrow as this crystal's is often half the real one, or less."]}, "run_times": {"this_property": ["The learned potential PET-OMat, first guess at the structure, which DFT may not use (20 atoms): 12 s on 4 vCPUs (AMD EPYC).", "The learned potential PET-OMat, screening and relaxations of candidate slabs, 4 runs (at most 128 atoms): from 87 s (1 face) to 6.4 min (14 faces) on 16 vCPUs (Intel Xeon), summing to 12 min.", "r²SCAN relaxation in a fixed cell, 10 runs (cell with vacuum): from 88 s (60 atoms, 24 k-points, 6 steps) to 9.1 min (100 atoms, 24 k-points, 9 steps) on 16 vCPUs, summing to 37 min.", "r²SCAN single point, 21 runs: from 13 s (60 atoms, 6 k-points, cell with vacuum) to 10 min (100 atoms, 54 k-points, cell with vacuum) on 16 vCPUs, summing to 60 min.", "r²SCAN single point, 2 runs (20 atoms, 120 k-points): 36 to 39 s each on 4 vCPUs (Intel Xeon).", "HSE06 single point with band energies (20 atoms, 54 k-points, bands at 2 k-points): 30 s on 16 vCPUs (Intel Xeon).", "r²SCAN single point with band energies, 2 runs (20 atoms, bands at 1 k-point): 12 s (54 k-points) and 12 s (81 k-points) on 4 vCPUs (AMD EPYC).", "r²SCAN single point with band energies, 2 runs (bands at 17 k-points, cell with vacuum): 2.1 min (120 atoms, 10 k-points) and 2.2 min (100 atoms, 15 k-points) on 16 vCPUs.", "HSE06 single point, 4 runs (cell with vacuum): from 3.3 min (60 atoms, 6 k-points) to 10 min (80 atoms, 6 k-points) on 16 vCPUs (Intel Xeon), summing to 28 min.", "Together these used 38 vCPU-hours.", "These runs were for 5 cuts of its faces together."]}}